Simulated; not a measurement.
{"formula": "KCr3F9", "space_group": "Amm2", "property": "plasma frequency and Fermi velocity", "method": {"name": "r²SCAN+U (U = 1 eV on Cr)", "program": "The DFT code and BoltzTraP2 26.3.1", "known_error": "In our tests on 28 metals, its plasma frequencies missed the measured ones by 13% in the median and were mostly too high, most of all in the magnets Fe and FeSn, at 1.7 and 2.6 times the measured."}, "notes": ["BoltzTraP2 interpolated the bands from 480 irreducible k-points. The sums over the Fermi surface are at 300 K, without spin–orbit coupling. The plasma frequency is Drude's, unscreened. All electrons are taken to have one mean free path λ, which isn't calculated. Correlations that make electrons heavier are left out.", "These figures depend on the U, and this method can leave a real Mott insulator metallic.", "These are the figures of the magnetic order that is given, and can change much with that order.", "The remaining notes are on the crystal's structure and ground state.", "r²SCAN+U can choose the wrong magnetic order, or give one to a crystal that really has none."], "caution": "Some of these results are doubtful; see the notes after them.", "structure": {"cell": {"a": 3.941, "b": 7.395, "c": 12.839}, "sites": [["K", "2a", 0, 0, 0], ["Cr", "2b", 0.5, 0, 0.4499], ["Cr", "4e", 0.5, 0.2488, 0.7008], ["F", "2a", 0, 0, 0.4518], ["F", "2b", 0.5, 0, 0.152], ["F", "2b", 0.5, 0, 0.7454], ["F", "4d", 0, 0.2434, 0.1954], ["F", "4e", 0.5, 0.1936, 0.3481], ["F", "4e", 0.5, 0.1979, 0.5512]], "relaxed_in": "r²SCAN+U (U = 1 eV on Cr)", "starting_structure": "a calculated one from the Alexandria database"}, "values": {"plasma_frequency_eV": 1.89, "rms_fermi_velocity_1e5_m_per_s": 4.42, "resistivity_times_mean_free_path_1e-16_ohm_m2": 60.7, "lowest_plasma_frequency_eV": 0.31, "highest_plasma_frequency_eV": 3.25, "resistivity_times_mean_free_path_along_best_axis_1e-16_ohm_m2": 20.6, "resistivity_times_mean_free_path_along_worst_axis_1e-16_ohm_m2": null, "spin_polarisation_of_current_percent": 100}, "ground_state": {"method": "r²SCAN+U", "program": "dft", "energy_above_hull_meV_per_atom": 13, "magnetic_order": "ferromagnetic"}, "notes_on_the_results": {"notes": ["The plasma frequency is 3.25 eV along a, 0.34 along b and 0.31 along c, with a root mean square of 1.89.", "The resistivity times λ is 20.6 × 10⁻¹⁶ Ω m² along a, 1900 along b and 2300 along c, with a harmonic mean of 60.7. A product of over 999 isn't given as a value, since it is only rough, and the k-mesh's noise can make it far too low.", "The mean plasma frequency is 1.89 eV for the majority spin and 0.00 eV for the minority spin, which add in squares. In these sums the two spins have 0.10 and 0.00 states per eV and atom. With one relaxation time, the current's spin polarisation is 100%, in favour of the majority spin.", "Its free electrons move almost only along one direction. Such a metal often opens a gap by a Peierls distortion, which needs a larger cell or less symmetry than the relaxation allows.", "The remaining notes are on the crystal's structure and ground state.", "The crystal's relaxation began in space group P6/mmm with 13 atoms in the primitive cell, and didn't keep that symmetry.", "The lowest calculated mixture of competing phases rests on the fitted energy of Cr, with which that metal's compounds are usually off by 0.1 eV for each of its atoms, and seldom by over 0.3. Alloys and other metal-rich compounds of Cr are left out in r²SCAN+U, and one of them might lower the mixture.", "The ground state's Fermi level lies about 0.7 eV above a gap of about 1.5 eV, with 1 electron between them for every 13 atoms.", "The crystal comes out as a metal with its U, which suits insulators: a U favours moments, and an order of charges or orbitals that would open a gap can be missed."]}, "run_times": {"this_property": ["r²SCAN+U single point with band energies, 5 runs (13 atoms, 480 k-points, spin-polarised): from 30 s (bands at 195 k-points) to 83 s (bands at 480 k-points) on 16 vCPUs, summing to 3.8 min.", "BoltzTraP2, band interpolation and Boltzmann transport, 3 runs (13 atoms, 3 bands): from 2 s (79 irreducible k-points) to 4 s (195 irreducible k-points) on 4 vCPUs (Intel Xeon), summing to 9 s.", "Together these used 62 vCPU-minutes."]}}